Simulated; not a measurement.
{"formula": "CaGaSi", "space_group": "P-6m2", "property": "electric field gradients and quadrupole couplings", "method": {"name": "r²SCAN", "program": "dft", "known_error": "In our tests on 74 crystals, 83 quadrupole couplings of various elements lay typically 10% from the measured ones, and within 25% four times in five, though small ones can be far off."}, "notes": ["The gradients are for atoms at rest. Vzz is the tensor's principal value of largest size. A coupling is the size of eQVzz/h, for the isotope's tabulated quadrupole moment Q (Stone, IAEA, INDC(NDS)-0833, 2021)."], "caution": "Some of these results are doubtful; see the notes after them.", "structure": {"cell": {"a": 4.112, "c": 4.384}, "sites": [["Ca", "1a", 0, 0, 0], ["Ga", "1d", "1/3", "2/3", 0.5], ["Si", "1f", "2/3", "1/3", 0.5]], "relaxed_in": "r²SCAN", "starting_structure": "a calculated one from the Materials Project"}, "values": {"sites": {"Ca": {"Vzz_1e21_V_per_m2": 0.82, "asymmetry": 0.0, "isotope": "43Ca", "quadrupole_coupling_size_MHz": 0.809, "highest_NQR_line_MHz": 0.173}, "Ga": {"Vzz_1e21_V_per_m2": 1.73, "asymmetry": 0.0, "Vzz_axis": "along c", "isotope": "69Ga", "quadrupole_coupling_size_MHz": 7.16, "highest_NQR_line_MHz": 3.58}, "Si": {"Vzz_1e21_V_per_m2": -1.2, "asymmetry": 0.0}}}, "ground_state": {"method": "r²SCAN", "program": "dft", "energy_above_hull_meV_per_atom": 3, "magnetic_order": "none"}, "notes_on_the_results": {"notes": ["By Löwdin's projections, Ga's p orbital along the axis of Vzz holds 0.95 electrons, and the two across it 0.77 each on average. These counts move charge from anions to cations, so they compare only between sites with like neighbours, and to about 0.03 electron. In our tests an imbalance of under 0.2 electron followed the gradient poorly.", "At Ca and Si, a coarser mesh of k-points may change the gradient by up to a quarter, or by 0.04 × 10²¹ V/m² where it is small."]}, "run_times": {"this_property": ["r²SCAN single point with electric field gradients (3 atoms, 18,954 k-points): 11 s on 16 vCPUs (AMD EPYC).", "r²SCAN single point with electric field gradients (3 atoms, 7,600 k-points): 19 s on 4 vCPUs (AMD EPYC).", "r²SCAN single point (3 atoms, 3,840 k-points): 14 s on 4 vCPUs (AMD EPYC).", "Together these used 5.1 vCPU-minutes."]}}